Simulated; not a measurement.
{"material": "amorphous B₇₃H₂₇ at 2.136 g/cm³", "nominal_atomic_percent": {"B": 73.0, "H": 27.0}, "how_its_cells_were_made": "Learned potentials (NEPs) cooled 6 melts of about 122 atoms (starting temperature 2100 to 2300 K) at 4.6 to 20 K/ps, at the stated density. Of several coolings of each, the amorphous one of lowest energy was annealed by the learned potential PET-MAD. The amorphous ones were 6 from NEP89. VASP, in r²SCAN+rVV10 without spin, then relaxed each glass's atoms at 0 K. Springs hindered gas molecules from forming while it was hot. The density is an input. So fast a quench leaves far more dangling bonds than a real film has, and the composition may really crystallise or unmix.", "caution": "Some of these results are doubtful; see the notes after them.", "cell": "Number 4 of 5. One cell's values scatter about the glass's.", "atoms_in_the_cell": {"B": 89, "H": 33}, "structure": {"method": "A learned potential's quench, last relaxed in r²SCAN+rVV10 by our DFT code.", "cubic_cell_side_angstrom": 9.181, "positions_angstrom": {"B": [[4.73, 5.5, 0.16], [7.4, 4.75, 3.65], [2.07, 9.11, 2.22], [0.08, 5.53, 7.46], [7.17, 7.06, 1.77], [8.59, 5.51, 4.53], [4.25, 8.24, 0.44], [6.56, 4.21, 7.86], [5.29, 1.14, 6.77], [8.25, 1.35, 5.95], [3.6, 3.11, 8.17], [5.89, 5.65, 3.98], [8.36, 6.57, 5.81], [3.59, 4.91, 8.19], [4.13, 8.88, 6.77], [7.51, 7.81, 6.63], [6.49, 1.09, 5.61], [3.68, 1.13, 5.99], [7.08, 3.89, 6.28], [4.23, 7.07, 2.72], [3.09, 6.07, 3.74], [8.55, 7.6, 2.59], [9.12, 7.07, 4.13], [8.2, 1.27, 1.53], [3.2, 8.99, 3.42], [2.47, 0.48, 7.11], [4.32, 0.97, 2.85], [6.46, 8.86, 4.38], [5.37, 3.88, 9.11], [2.6, 2.24, 6.85], [5.88, 1.21, 8.46], [6.68, 5.51, 2.41], [4.47, 4.71, 4.05], [5.87, 6.92, 2.85], [6.88, 8.43, 2.8], [4.43, 3.88, 2.49], [3.02, 2.43, 0.44], [5.45, 7.43, 4.47], [4.08, 5.48, 1.85], [9.02, 0.81, 3.15], [6.98, 5.47, 5.4], [6.35, 7.59, 7.9], [5.33, 0.33, 0.61], [8.88, 6.63, 8.75], [6.03, 6.74, 6.38], [3.04, 4.95, 5.08], [5.64, 3.05, 1.5], [9.05, 7.27, 7.18], [2.85, 3.93, 1.63], [2.06, 1.1, 0.77], [3.01, 5.47, 0.54], [4.03, 2.3, 1.83], [8.26, 4.04, 7.56], [4.76, 2.2, 0.24], [7.96, 8.02, 8.27], [6.84, 2.15, 2.31], [8.89, 2.22, 4.45], [5.96, 0.74, 3.09], [2.4, 4.01, 9.11], [9.16, 0.49, 4.83], [7.25, 6.82, 0.08], [4.44, 4.09, 5.66], [6.09, 2.14, 4.15], [4.19, 2.71, 6.59], [7.65, 9.0, 5.54], [4.43, 7.47, 5.85], [8.6, 2.45, 2.67], [3.66, 7.62, 4.29], [5.35, 2.67, 7.83], [5.16, 8.74, 8.19], [3.35, 1.36, 4.37], [6.64, 0.5, 1.59], [5.76, 5.04, 6.55], [8.51, 4.84, 6.1], [7.49, 3.11, 3.7], [3.25, 8.26, 8.22], [2.61, 8.65, 0.7], [4.07, 8.75, 1.91], [2.94, 6.6, 5.49], [8.21, 8.59, 3.94], [7.85, 5.17, 8.84], [1.74, 9.18, 8.59], [7.25, 2.58, 5.29], [1.89, 1.64, 8.36], [6.03, 5.91, 8.31], [5.6, 4.71, 1.47], [3.87, 5.46, 6.55], [4.64, 3.0, 4.19], [8.47, 5.85, 2.77]], "H": [[8.87, 3.1, 7.87], [0.69, 8.72, 8.62], [0.12, 5.3, 2.13], [8.07, 4.54, 0.64], [0.17, 7.96, 1.81], [1.09, 7.25, 4.24], [1.58, 0.1, 6.45], [1.75, 2.86, 6.32], [1.26, 3.95, 8.85], [2.96, 7.16, 7.94], [0.68, 2.86, 4.68], [1.98, 7.01, 6.01], [1.16, 1.53, 1.38], [8.18, 9.11, 8.63], [8.74, 1.49, 7.01], [0.13, 4.52, 5.11], [1.84, 7.95, 1.49], [1.07, 0.1, 5.02], [7.73, 0.16, 1.04], [7.04, 1.44, 8.58], [0.86, 2.18, 8.25], [0.81, 7.82, 6.78], [2.08, 4.26, 5.01], [0.99, 0.34, 2.86], [2.18, 1.6, 4.21], [3.36, 2.65, 4.13], [1.92, 3.89, 2.37], [1.23, 5.27, 7.37], [2.23, 6.35, 0.58], [2.08, 5.93, 3.14], [0.57, 6.69, 0.35], [8.75, 1.53, 0.52], [0.19, 3.13, 2.1]]}}, "density": {"method": "It's an input.", "g_per_cm3": 2.14}, "pressure": {"method": "The static pressure at that density, in r²SCAN+rVV10 by our DFT code.", "known_error": "It was within 1.5 GPa of VASP's in 19 films. It depends on the quench, and isn't a prediction of a deposited film's stress.", "caution": "Some of these results are doubtful; see the notes after them.", "gpa": 14.8, "notes_on_the_results": {"caution": ["At this density the quenched network is strongly compressed, so the values below aren't those of a film that is free of stress."]}}, "thermal_conductivity": {"method": "Calculated by the harmonic theory of Allen and Feldman, in r²SCAN+rVV10 without spin, by our plane-wave PAW DFT code. That relaxed the cell's atoms again at its volume, to 0.003 eV/Å, and found its force constants by perturbation theory, at 500 eV and the k-point (¼, ¼, ¼). They were interpolated to 4×4×4 wavevectors, with the long-ranged forces of the Born charges. A mode's diffusivity sums its couplings to the others by the heat flux, and we gave that sum's delta function a Gaussian's standard deviation of 2.1 meV, which is four spacings of the lower half of the modes. The modes have Bose–Einstein statistics, and the structure is frozen at every temperature. Anharmonicity, the long free paths of sound waves, any electrons' heat and a film's interfaces are left out.", "known_error": "It failed its check, and can read far too low. For 17 films of silicon nitride, silicon and carbon at room temperature, it gave a median 0.7 of the measured value, and 0.4 to 1.0 for eight in ten. It told them apart no better than one constant does. Hydrogenated silicon came out at a third of the measured value, and a bulk diamond-like carbon at under a tenth. Three carbon films read 0.8 to 1.5 at room temperature, and 0.4 to 0.9 at 100 K.", "cautions": ["Some of these results are doubtful; see the notes after them."], "at_300_k_w_per_m_k": 1.09, "along_x_y_and_z_at_300_k_w_per_m_k": [0.705, 1.24, 1.34], "by_temperature_w_per_m_k": {"100 K": 0.369, "150 K": 0.586, "200 K": 0.783, "250 K": 0.952, "300 K": 1.09, "400 K": 1.3, "500 K": 1.43, "600 K": 1.51}, "notes_on_the_results": {"cautions": ["In this cell, halving or doubling the Gaussian changes the value at 300 K by 11%.", "In this cell, halving or doubling the Gaussian changes the value at 100 K by 32%.", "It had an imaginary mode of 24.3 cm⁻¹ at Γ, and was pushed along that and relaxed again."]}}, "dielectric_response": {"method": "Perturbation theory in r²SCAN+rVV10 by our DFT code, on a shifted 2×2×2 mesh, with the ions' part from the harmonic modes at Γ. One soft mode can dominate that part in a cell.", "known_error": "These weren't checked against measurements, and defect levels in a quenched cell's gap can inflate them. In 16 cells the electronic constant was a median 7% above that of a method in VASP, and the static one 11%.", "electronic_dielectric_constant": 10.8, "static_dielectric_constant": 13.2, "mean_born_charges_e": {"B": 0.08, "H": -0.2}}, "notes_on_the_results": {"caution": ["Some or all of this glass's cells have partly unmixed, into domains about as wide as a cell. So the values can depend on the cell's size, and needn't be a uniform glass's."], "remarks": ["At this density 1 of the 6 melts ended with a large hole, or with no network that runs through the cell in all three directions, and is left out."]}, "run_times": ["r²SCAN+rVV10 relaxation, perturbation theory with a field and Allen–Feldman sums in our DFT code (122 atoms): 714 s on 16 vCPUs (AMD EPYC)."]}